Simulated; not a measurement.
{"case": "Zn in place of Ga at the interface of Ag(110) on GaAs(110)", "method": "The results below are calculated by density functional theory, and not measured. Each follows the name of its functional. The learned potential PET-MAD relaxed 54 starting structures. From its lowest and displacements of the best, r²SCAN in our DFT code (PAW, 500 eV, Gaussian smearing of 0.1 eV) relaxed 12 to 0.02 eV/Å on a shifted 3×3 k-mesh, and gave the listed sites' values on 6×6. The slab has a dipole correction. Its two ends are held, at the distance that PET-MAD's relaxation or else the clean cell gave, unless r²SCAN's stress across it was over 0.3 GPa and so reset that. HSE06, also in our DFT code, ran on the whole cell at r²SCAN's structures. Its value is its difference from r²SCAN on 4×4, added to r²SCAN's. Taking that on 3×3 instead moves the energies and shifts that are given by up to 0.02 eV. For 2 of HSE06's sites our DFT code warned that a state with a gap or unpaired electrons might lie lower, which wasn't pursued. Band edges are the bulk crystal's in the same functional, placed in the cell by the potential at its atoms. For the lower density, only each region's lowest site, and any undistorted rival of a distorted one, were relaxed again by r²SCAN in a wider cell, with spin where they had it and values on 3×3. The meshes leave a change of under about 0.03 eV between the densities unresolved. A site has spin only where a moment is given. Nothing has spin–orbit coupling.", "check_against_measurements": "Too few measurements were found to check this method on compounds: r²SCAN missed 5 measured shifts of the barrier, all but one by hydrogen at an unknown density, by 0.06 eV (root mean square), against 0.14 eV for guessing no change. At contacts on Si and Ge the same method failed its checks of both segregation energies and shifts. No measurement tested a segregation or partition energy at a contact on a compound, which site is lowest, the barriers themselves, or any value in HSE06 or at the lower density.", "numerical_checks": "In 24 cases at contacts, r²SCAN single points in VASP came within 0.08 eV of our DFT code's for one segregation energy each and any shift, and a finer k-mesh moved those by up to 0.04 eV. A longer search found no lower site for that energy but for a form of Se in Si that only a dense sheet can take. A slab thinner by a fifth moved four dopants' energies at one contact by up to 0.07 eV from the semiconductor's interior and 0.13 eV from the metal's.", "limits": "This is one ordered interface at 0 K, with one dopant atom in each cell. It has no steps, dislocations, vacancies, clusters or second phases, which can dominate a real sample, and nothing tests whether so much of the dopant would dissolve.", "interface": "Calculated figures here are r²SCAN's, unless another method is named. Ag (fcc, space group Fm-3m, with a = 4.11 Å before straining) is laid with its (110) face on GaAs(110), and its [0 0 1] direction along the semiconductor's [1 −1 0]. The semiconductor has r²SCAN's own lattice, and the contact is strained to fit it, by −2.4% both along that direction and across it. That leaves it under a mean compression of 2.5 GPa, which a relaxed film lacks. That stress raises a dopant's energy inside the contact by about 0.08 eV for each 5 Å³ that it adds, and does the opposite for one that shrinks the crystal. This orientation was picked because it fits a small cell, and needn't be the one in which a real film grows. The GaAs ends in a plane of 2 Ga and 2 As. The next plane has 2 Ag, and the one over it 4 Ag. The bonds from the semiconductor to the contact, up to 1.2 times the sum of the covalent radii, are 4 Ga–Ag of 2.59 to 2.78 Å and 4 As–Ag of 2.62 to 2.81 Å. The slab has 30 Å of the semiconductor under 15 Å of the contact. The contact's far face is held on the strained crystal's sites, and is bare. Hydrogen closes every bond of the semiconductor's far face. The learned potential PET-MAD searched over where the contact begins and how the two lie, with single atoms of Ag added or removed, and r²SCAN relaxed 9 of its lowest structures. The lowest of those was taken. Short anneals with that potential then found no lower arrangement of the same atoms. The search may have missed a lower structure, and kept only abrupt ones, so any mixing or further reaction of the two crystals is left out. The structure wasn't compared with a measured one.", "definitions": "The segregation energy is that of the cell with Zn on the lowest site found at the interface, less that with it on the lowest found in one side's interior, both in place of Ga. It is negative where the dopant prefers the interface, which reaches from about 3.7 Å under the boundary to 4.2 Å over it. The boundary is the height at which GaAs, below, meets Ag. The energies in sites count from that lowest site at the interface. Every cell is neutral and has one dopant, so in an interior too the dopants form a sheet. Its carriers can pass to the other side, 1 to 2 nm away, so that reference isn't a bulk crystal's at a set Fermi level. The shift is the doped cell's barrier for electrons less the clean cell's, from the electrostatic potential at the deep atoms of each side, so that it includes any band bending in the first 1 to 2 nm. The barrier for holes changes by as much the other way. A barrier lies between the Fermi level and a band edge of bulk GaAs, and is negative where the Fermi level is in that band. It wasn't tried in place of As or Ag or as an interstitial, where it may lie lower.", "warnings": ["Some of these results are doubtful; see the notes after them."], "dopant_density_in_1e14_per_cm2": 2.2, "segregation_energy_eV": {"from the interior of GaAs": {"r2SCAN": -0.66, "HSE06": -0.84}}, "electron_barrier_shift_eV": {"r2SCAN": 0.03, "HSE06": 0.05}, "lowest_site_at_the_interface": {"relaxed_in": "r2SCAN", "place": "the first atomic layer of GaAs", "sort": "in place of Ga", "height_over_the_boundary_A": -0.6, "neighbours": "3 As at 2.41 to 2.45 Å and 2 Ag at 2.62 to 2.84 Å", "replaces_atom": 59}, "barriers_eV": {"r2SCAN": {"clean": {"for electrons": 0.58, "for holes": 0.38}, "doped": {"for electrons": 0.61, "for holes": 0.35}}, "HSE06": {"clean": {"for electrons": 0.81, "for holes": 0.54}, "doped": {"for electrons": 0.86, "for holes": 0.49}}}, "at_a_lower_density_in_r2SCAN": {"dopant_density_in_1e14_per_cm2": 0.73, "segregation_energy_eV": {"from the interior of GaAs": -0.56}, "electron_barrier_shift_eV": 0.01, "neighbours_at_the_interface": "3 As at 2.42 to 2.47 Å and 2 Ag at 2.65 to 2.88 Å"}, "sites": [{"relaxed_in": "r2SCAN", "place": "the interior of GaAs", "sort": "in place of Ga", "height_over_the_boundary_A": -16.7, "neighbours": "4 As at 2.43 to 2.45 Å", "replaces_atom": 29, "counts_as_the_interface": false, "energy_eV": {"r2SCAN": 0.66, "HSE06": 0.84}, "raises_the_upper_ends_levels_against_the_lowers_by_eV": {"r2SCAN": -0.44}}, {"relaxed_in": "r2SCAN", "place": "the fifth atomic layer of GaAs", "sort": "in place of Ga", "height_over_the_boundary_A": -8.7, "neighbours": "4 As at 2.42 to 2.45 Å", "replaces_atom": 37, "counts_as_the_interface": false, "energy_eV": {"r2SCAN": 0.53}, "raises_the_upper_ends_levels_against_the_lowers_by_eV": {"r2SCAN": -0.36}}, {"relaxed_in": "r2SCAN", "place": "the second atomic layer of GaAs", "sort": "in place of Ga", "height_over_the_boundary_A": -2.6, "neighbours": "4 As at 2.41 to 2.53 Å", "replaces_atom": 57, "counts_as_the_interface": true, "energy_eV": {"r2SCAN": 0.23, "HSE06": 0.26}, "electron_barrier_shift_eV": {"r2SCAN": 0.24, "HSE06": 0.32}}, {"relaxed_in": "r2SCAN", "place": "the first atomic layer of GaAs", "sort": "in place of Ga", "height_over_the_boundary_A": -0.6, "neighbours": "3 As at 2.41 to 2.45 Å and 2 Ag at 2.62 to 2.84 Å", "replaces_atom": 59, "counts_as_the_interface": true, "energy_eV": {"r2SCAN": 0.0, "HSE06": 0.0}, "electron_barrier_shift_eV": {"r2SCAN": 0.03, "HSE06": 0.05}}], "change_in_an_electrons_potential_energy": {"about": "In r²SCAN, with the dopant on that lowest site: the median over the other atoms in slices of 4 Å, against the deep atoms of GaAs.", "height_over_the_boundary_A": [-30, -26, -22, -18, -14, -10, -6, -2, 2, 6, 10, 14], "eV": [0.0, 0.0, 0.0, 0.0, 0.0, 0.01, 0.02, 0.06, -0.01, -0.03, -0.03, -0.03]}, "structures": {"about": "Cartesian positions in Å, both relaxed in r²SCAN. The doped one has the lowest site at the interface, and began from PET-MAD's relaxed structure. Atoms count from 1.", "cell": [[4.007, 5.6668, 0.0], [-4.007, 5.6668, 0.0], [0.0, 0.0, 60.4592]], "boundary_z": 38.57, "held_atoms": [1, 2, 3, 4, 11, 12, 13, 14, 21, 22, 23, 24, 88, 89, 95, 96, 102, 103, 109, 110], "clean": ["Ga -0.028 11.246 7.783", "As -2.031 6.986 7.973", "Ga 1.976 2.842 9.894", "As -0.028 9.918 9.851", "Ga 3.982 5.660 11.856", "As -2.029 7.076 11.876", "Ga 1.980 2.829 13.872", "As -0.023 9.913 13.862", "Ga 3.986 5.662 15.865", "As -2.025 7.079 15.871", "Ga -0.028 5.579 7.782", "As 1.976 6.986 7.973", "Ga 1.976 8.509 9.893", "As -0.028 4.252 9.850", "Ga -0.025 5.660 11.856", "As 1.978 7.076 11.876", "Ga 1.980 8.496 13.872", "As -0.023 4.246 13.862", "Ga -0.021 5.662 15.865", "As 1.982 7.079 15.871", "H -0.028 10.372 6.501", "H -2.032 7.871 6.754", "H -0.028 4.705 6.500", "H 1.976 7.870 6.754", "Ga 1.984 2.829 17.872", "As -0.019 9.913 17.869", "Ga 3.990 5.662 19.872", "As -2.021 7.080 19.874", "Ga 1.988 2.829 21.876", "As -0.015 9.914 21.874", "Ga 3.994 5.663 23.877", "As -2.017 7.081 23.878", "Ga 1.992 2.830 25.881", "As -0.011 9.914 25.880", "Ga 3.997 5.664 27.883", "As -2.013 7.081 27.884", "Ga 1.996 2.831 29.887", "As -0.008 9.915 29.886", "Ga 1.984 8.496 17.872", "As -0.019 4.247 17.869", "Ga -0.017 5.663 19.872", "As 1.986 7.080 19.874", "Ga 1.988 8.496 21.876", "As -0.015 4.247 21.875", "Ga -0.013 5.663 23.877", "As 1.990 7.081 23.878", "Ga 1.992 8.497 25.880", "As -0.011 4.247 25.880", "Ga -0.010 5.663 27.883", "As 1.994 7.081 27.884", "Ga 1.996 8.498 29.887", "As -0.008 4.248 29.886", "Ga 4.001 5.667 31.888", "As -2.009 7.083 31.891", "Ga 2.003 2.837 33.893", "As -0.002 9.916 33.890", "Ga 3.990 5.670 35.896", "As -2.007 7.099 35.913", "Ga 2.005 2.817 37.994", "As 0.007 9.939 37.948", "Ga -0.006 5.667 31.888", "As 1.998 7.083 31.891", "Ga 2.003 8.504 33.893", "As -0.002 4.250 33.890", "Ga -0.017 5.670 35.896", "As 2.000 7.099 35.913", "Ga 2.005 8.484 37.994", "As 0.007 4.272 37.948", "Ag 3.066 4.919 40.509", "Ag 1.040 6.360 42.036", "Ag -0.950 7.776 43.497", "Ag -0.941 4.919 40.509", "Ag -1.020 2.126 40.489", "Ag 1.029 9.185 41.992", "Ag 3.034 4.931 43.473", "Ag -2.967 6.360 42.036", "Ag -0.950 2.109 43.497", "Ag 1.043 6.365 39.136", "Ag -1.020 7.793 40.489", "Ag 1.029 3.518 41.992", "Ag -0.973 4.931 43.473", "Ag -2.964 6.365 39.136", "Ag 1.045 3.523 45.007", "Ag -0.958 4.939 46.463", "Ag -2.964 6.355 47.982", "Ag -0.955 2.108 49.489", "Ag 1.046 9.189 50.964", "Ag 3.049 4.941 52.467", "Ag 1.044 6.358 53.959", "Ag 1.042 6.357 44.995", "Ag -0.962 7.772 46.478", "Ag 1.046 3.522 47.988", "Ag -0.963 4.941 49.484", "Ag -2.961 6.357 50.967", "Ag -0.958 2.108 52.467", "Ag 1.044 9.191 53.959", "Ag 1.045 9.189 45.007", "Ag 3.049 4.939 46.463", "Ag 1.044 6.355 47.982", "Ag -0.955 7.774 49.489", "Ag 1.046 3.522 50.964", "Ag -0.958 4.941 52.467", "Ag -2.963 6.358 53.959", "Ag -2.965 6.357 44.995", "Ag -0.962 2.106 46.478", "Ag 1.046 9.189 47.988", "Ag 3.045 4.941 49.484", "Ag 1.046 6.357 50.967", "Ag -0.958 7.775 52.467", "Ag 1.044 3.524 53.959"], "doped": ["Ga -0.028 11.246 7.865", "As -2.031 6.986 8.055", "Ga 1.976 2.842 9.976", "As -0.028 9.918 9.933", "Ga 3.976 5.655 11.942", "As -2.035 7.072 11.959", "Ga 1.970 2.820 13.960", "As -0.034 9.905 13.948", "Ga 3.971 5.649 15.955", "As -2.040 7.067 15.959", "Ga -0.028 5.579 7.864", "As 1.976 6.986 8.055", "Ga 1.976 8.509 9.976", "As -0.028 4.252 9.932", "Ga -0.031 5.655 11.942", "As 1.972 7.072 11.959", "Ga 1.970 8.487 13.959", "As -0.034 4.238 13.948", "Ga -0.036 5.649 15.955", "As 1.967 7.067 15.959", "H -0.028 10.372 6.583", "H -2.032 7.871 6.836", "H -0.028 4.705 6.582", "H 1.976 7.870 6.836", "Ga 1.964 2.812 17.965", "As -0.039 9.897 17.959", "Ga 3.965 5.641 19.966", "As -2.046 7.060 19.967", "Ga 1.959 2.804 21.973", "As -0.045 9.889 21.969", "Ga 3.959 5.633 23.974", "As -2.052 7.052 23.976", "Ga 1.952 2.796 25.983", "As -0.051 9.881 25.977", "Ga 3.952 5.626 27.982", "As -2.058 7.044 27.988", "Ga 1.946 2.787 29.998", "As -0.058 9.873 29.984", "Ga 1.964 8.479 17.964", "As -0.039 4.230 17.959", "Ga -0.042 5.641 19.966", "As 1.962 7.060 19.966", "Ga 1.959 8.471 21.971", "As -0.045 4.222 21.969", "Ga -0.048 5.633 23.975", "As 1.956 7.052 23.973", "Ga 1.952 8.463 25.979", "As -0.051 4.214 25.978", "Ga -0.054 5.626 27.984", "As 1.949 7.044 27.981", "Ga 1.946 8.457 29.986", "As -0.057 4.207 29.987", "Ga 3.944 5.620 31.988", "As -2.065 7.035 32.006", "Ga 1.940 2.781 34.020", "As -0.068 9.864 33.985", "Ga 3.938 5.634 35.973", "As -2.074 7.046 36.052", "Zn 1.996 2.935 37.947", "As -0.011 9.937 38.036", "Ga -0.060 5.621 31.992", "As 1.943 7.038 31.989", "Ga 1.944 8.465 33.987", "As -0.057 4.201 33.992", "Ga -0.098 5.631 35.990", "As 1.935 7.049 36.004", "Ga 1.973 8.529 38.010", "As -0.024 4.246 38.043", "Ag 3.084 4.975 40.502", "Ag 1.064 6.406 42.028", "Ag -0.940 7.818 43.507", "Ag -0.959 4.985 40.514", "Ag -0.990 2.170 40.476", "Ag 1.050 9.225 42.005", "Ag 3.055 4.975 43.464", "Ag -2.944 6.415 42.001", "Ag -0.931 2.152 43.496", "Ag 1.038 6.399 39.142", "Ag -0.995 7.854 40.494", "Ag 1.042 3.563 41.973", "Ag -0.951 4.975 43.472", "Ag -2.929 6.427 39.089", "Ag 1.059 3.555 44.999", "Ag -0.949 4.964 46.463", "Ag -2.956 6.378 47.982", "Ag -0.954 2.119 49.487", "Ag 1.047 9.195 50.965", "Ag 3.049 4.941 52.467", "Ag 1.044 6.358 53.959", "Ag 1.054 6.392 44.986", "Ag -0.955 7.797 46.481", "Ag 1.051 3.541 47.987", "Ag -0.958 4.955 49.487", "Ag -2.958 6.364 50.967", "Ag -0.958 2.108 52.467", "Ag 1.044 9.191 53.959", "Ag 1.055 9.223 45.005", "Ag 3.056 4.967 46.463", "Ag 1.052 6.376 47.981", "Ag -0.951 7.786 49.487", "Ag 1.048 3.526 50.964", "Ag -0.958 4.941 52.467", "Ag -2.963 6.358 53.959", "Ag -2.955 6.390 44.978", "Ag -0.953 2.132 46.474", "Ag 1.052 9.209 47.984", "Ag 3.052 4.955 49.486", "Ag 1.047 6.363 50.967", "Ag -0.958 7.775 52.467", "Ag 1.044 3.524 53.959"]}, "notes_on_the_results": {"warnings": ["In r²SCAN a site about halfway to the interior of GaAs differs from the like site there by −0.12 eV, so that reference depends on its depth or its neighbours."]}, "run_times": ["r²SCAN relaxation in our DFT code, 13 runs (110 atoms): 247 to 572 s each on 16 vCPUs (AMD EPYC).", "search of the dopant's sites with the learned potential PET-MAD (110 atoms): 132 s on 16 vCPUs (Intel Xeon).", "r²SCAN single point in our DFT code, 16 runs (110 atoms): 147 to 495 s each on 16 vCPUs (AMD EPYC).", "HSE06 single point in our DFT code, 4 runs (110 atoms): 599 to 784 s each on 60 vCPUs (Intel Xeon).", "HSE06 single point in our DFT code, 4 runs (110 atoms): 231 to 392 s each on 32 vCPUs (AMD EPYC).", "r²SCAN relaxation in our DFT code, 3 runs (330 atoms): 375 to 660 s each on 32 vCPUs (AMD EPYC).", "r²SCAN single point in our DFT code, 3 runs (330 atoms): 328 to 1,205 s each on 60 vCPUs (Intel Xeon).", "r²SCAN band edges of a bulk crystal in our DFT code, 2 runs (2 atoms): 5 to 7 s each on 16 vCPUs (AMD EPYC).", "HSE06 band edges of a bulk crystal in our DFT code (2 atoms): 8 s on 16 vCPUs (AMD EPYC)."]}